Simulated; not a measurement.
{"formula": "HoCoO3", "space_group": "Pnma", "property": "the gap in a hybrid made for molecules, with unscreened exchange at long range", "method": {"name": "a long-range corrected hybrid, starting from the crystal as relaxed in r²SCAN+U (U = 2.3 eV on Co)", "program": "dft", "settings": {"hybrid": "LC-wPBE"}, "run_in": "LC-ωPBE", "as_run": ["The DFT code calculated the crystal as relaxed in r²SCAN+U, with no atom moved, in LC-ωPBE, which has no exact exchange at short range and 100% at long range, on PBE."], "in_general": "CAM-B3LYP (Yanai et al., 2004) and LC-ωPBE (Vydrov and Scuseria, 2006) lack a crystal's screening. Spin–orbit coupling and zero-point motion are left out. Allowing for those, in our tests CAM-B3LYP's gaps were 1 to 3 eV too wide in semiconductors and main-group oxides, and LC-ωPBE's 4 to 5, reaching 5 and 7 with partly filled d shells. CAM-B3LYP was within about 1 eV in alkali halides and alkaline-earth fluorides. The DFT code gives the levels and the moments. Our own scripts find the band edges, taking levels between the k-mesh's points from a like hybrid of shorter range.", "caveats": ["The 4f electrons of Ho are held in the core, so these bands lack their levels, some of which may really lie inside a gap.", "If this gap lies between the filled and the empty d levels of Co, a hybrid may overstate it, since in pyrite HSE06 sets such levels over 1 eV farther apart than GW does (Zhang and Jiang, 2021, Front. Chem. 9, 747972).", "Our PAW files hold the 4f electrons of Ho in the core, as those of a trivalent ion, so its 4f moments and levels are left out unless a method treats that shell by name."]}, "notes": ["The 4f electrons of Ho are held in the core, so these bands lack their levels, some of which may really lie inside a gap."], "structure": {"cell": {"a": 5.403, "b": 7.334, "c": 5.105}, "sites": [["Ho", "4c", 0.0714, 0.25, 0.4805], ["Co", "4a", 0, 0, 0], ["O", "4c", 0.4725, 0.25, 0.6], ["O", "8d", 0.1991, 0.5503, 0.6935]], "relaxed_in": "r²SCAN+U (U = 2.3 eV on Co)", "starting_structure": "a measured one from the Crystallography Open Database"}, "values": {"band_gap_by_LC-ωPBE_in_eV": 8.38}, "notes_on_the_results": {"notes": ["The DFT code calculated the crystal as relaxed in r²SCAN+U, with no atom moved, in LC-ωPBE, which has no exact exchange at short range and 100% at long range, on PBE.", "Band gap (LC-ωPBE): 8.38 eV, indirect, from a point near k = (0, 0.2, 0.15) to Γ. At their nearest, the two edges' k-points lie 0.26 Å⁻¹ apart. The least direct gap is 8.41 eV, at a point near k = (0, 0.23, 0). If this gap lies between the filled and the empty d levels of Co, a hybrid may overstate it, since in pyrite HSE06 sets such levels over 1 eV farther apart than GW does (Zhang and Jiang, 2021, Front. Chem. 9, 747972). r²SCAN+U's own gap is 1.94 eV, from the zone-boundary point k = (0.5, 0, 0.5) to Γ, and its least direct gap is 1.97 eV. Here k is in the reciprocal axes of the conventional cell."]}, "run_times": {"this_calculation": ["LC-ωPBE single point (20 atoms, 54 k-points): 1.9 min on 16 vCPUs (Intel Xeon).", "The DFT code, double-range-separated hybrid single point with band energies (20 atoms, 54 k-points, bands at 10 k-points): 3.2 min on 16 vCPUs (AMD EPYC).", "Together these used 82 vCPU-minutes."]}}